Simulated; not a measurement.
{"property": "core-level binding energies and their shifts (XPS)", "surface": "α-cristobalite SiO₂(101) with 4.9 single silanols per nm²", "species": "BCl3 (boron trichloride), adsorbed whole. Its B is bonded to 1 O of the surface. It accepts 1 hydrogen bond.", "structure_from": "r²SCAN+rVV10 in our DFT code relaxed it, after a search with a learned potential. It's the lowest structure found in which the adsorbate stays whole, and its reactions, which may lead lower, weren't searched for. In that functional it lies at -0.68 eV from the clean slab and the free adsorbate.", "series": ["Core levels after adsorption of chlorinating gases on α-cristobalite SiO₂(101) with 4.9 single silanols per nm², changing the gas", "Core levels after adsorption of compounds of B on α-cristobalite SiO₂(101) with 4.9 single silanols per nm², changing the ligands", "Core levels after adsorption of the compounds MCl3 on α-cristobalite SiO₂(101) with 4.9 single silanols per nm², changing the central atom M", "Core levels after adsorption of BCl3 on hydroxylated crystalline oxides, changing the oxide", "Core levels after adsorption of BCl3 on hydroxylated SiO₂, changing its form and face", "Core levels after adsorption of BCl3 on the metals, nitrides and oxides that meet in selective deposition, changing the surface", "Core levels after adsorption of BCl3 on α-cristobalite SiO₂(101), changing how the surface is ended"], "slab": "The slab was cut from the bulk crystal, with two sheets of tetrahedra. Its lowest layers are held at the bulk's places, and their cut bonds are capped with H. Its top was annealed with the learned potential PET-MAD-S 1.6, and r²SCAN+rVV10 then chose among several forms. Here its cell has 64 O, 32 Si, 16 H, B and 3 Cl in all, on 1.63 nm², which makes 0.61 of the added species per nm².", "definition": "A binding energy is the energy that takes one electron out of that atom's core shell, with the other electrons relaxed and the nuclei held, as in the main line of an X-ray photoelectron spectrum (XPS). It counts from the clean face's vacuum level, with the substrate's own lines held where they are on the clean face, as spectra are aligned in practice. A measured spectrum counts from the sample's Fermi level, and so lies several eV lower, so it's the distances between the lines here, the substrate's included, that compare with one. A shift is this line less the other, so that a positive one is a higher binding energy. Its initial-state part is the change in the depth of the shell's Kohn–Sham level without a hole, and its final-state part is the rest, which is negative where the hole is better screened. Satellites, multiplets and vibrations are left out.", "method": "Plane-wave PAW DFT in VASP 6.6.1, in r²SCAN, HSE06 and PBEsol, all on that one structure, with a cutoff of 450 eV, real-space projectors, Gaussian smearing of 0.05 eV, the Γ point, and the Coulomb kernel cut off across the vacuum. The PAW files are O, Si_GW, H, B and Cl_GW. Each energy is the difference of two self-consistent total energies, with and without the hole (ΔSCF). The hole is spherical and has no spin, and the rest of the core is frozen. The runs have no spin. The electron leaves the slab. Our own classical correction turns the thin slab, with a hole in every cell, into a thick solid with one hole. It treats the hole as a charge in a layered dielectric (after Komsa and Pasquarello, Phys. Rev. Lett. 110, 095505, 2013), whose permittivity is the slab's own answer to a field in r²SCAN. With a hole the bands' fillings are held, with few or no empty bands, so VASP's warnings of too few bands and of their order are expected. The energy is minimised until a step gains under 3 meV, or for at most 16 steps (twice, if those still gain over 30), in PBEsol from the ground state's orbitals, and then in each other functional from the last one's. That aims at the state which grows out of the ground state, though where the hole pulls an empty level down, electrons can drift into it. Charges are Bader's, from critic2, and count the hole's own. They're only a rough guide to a shift, since a hole makes its atom's basin swell, and the border between two atoms of one element moves easily. So a species' gain of Bader electrons overstates what the hole draws from the slab, most of all where its atom is bonded to the surface. A bond here is a distance within about 0.4 Å of the sum of two covalent radii.", "scale": "The calculation gives only differences, so each functional is made to match one measured line of each element, which no shift depends on: B 1s at 199.98 eV in BCl3 gas (as given by Beach, 1985); Cl 2p3/2 at 207.39 eV in HCl gas (as given by Beach, 1985); O 1s at 539.9 eV in H2O gas (as given by Ozaki et al., 2016); Si 2p3/2 at 107.1 eV in SiH4 gas (our estimate from the 107.3 eV that Ozaki et al., 2016 give for Si 2p, which we take for the doublet's centre).", "known_errors": "Our lab check was on OH, water and small molecules on oxides, half of them on TiO₂. r²SCAN missed 14 measured shifts between two lines of one element in one sample by 0.30 eV on average, or 11% of their mean size (HSE06 by 0.31 eV and PBEsol by 0.29 eV), and by 1.1 at most, and had the right sign in 14 of the 14 of 0.2 eV or more. It missed 4 distances between lines of unlike elements by 0.34 eV on average, or 0.16% (HSE06 by 0.26 eV and PBEsol by 0.53 eV), and by 0.5 at most. That met our own marks. It had no case like this one, with such a species on this sort of substrate, so these values' errors may be larger. On the molecules by which we chose the PAW files, r²SCAN's shifts differed on average from those of all-electron PySCF, whose whole core relaxes, by 0.10 eV for B (3%; 5 molecules; 0.12 eV in the final-state part alone), 0.09 eV for Cl (3%; 7 molecules; 0.03 eV in the final-state part alone), 0.03 eV for O (2%; 8 molecules; 0.05 eV in the final-state part alone) and 0.18 eV for Si (7%; 6 molecules; 0.11 eV in the final-state part alone). In tests on a few insulators and semiconductors, a line moved by 0.03 eV on average and 0.16 at most with the holes twice as far apart, at the same coverage (21 holes, in PBEsol); by 0.03 eV on average and 0.10 at most with a thicker slab (9 holes, in PBEsol); by 0.01 eV on average and 0.08 at most with a finer k-mesh (15 holes, in PBEsol); by 0.03 eV on average and 0.13 at most with a cutoff of 600 eV and exact projectors (9 holes, in r²SCAN). Between our thin slabs of one compound, the distance of the substrate's own lines from each other varies by up to about 0.4 eV (0.7 in SrTiO₃). No shift of a surface species from a free molecule was checked against measurements, and such a one also has the error of the face's vacuum level. The lines are for this coverage, and include the field of the species in the other cells. In three PBEsol tests outside metals, a quarter of the coverage moved a line by 0.14 to 0.37 eV, or 14 to 27% of the species' change to the vacuum level. A line also depends on its structure: bonds 0.02 Å shorter moved one molecule's Hf 4f by 0.22 eV.", "substrate": {"about": "Its own lines are of a hole on one atom near the clean slab's middle, which is only 4 Å under its outermost atoms, moved by their initial-state shifts to the mean of that element's atoms there.", "binding_energy_eV": {"Si 2p3/2": {"r²SCAN": 108.64, "HSE06": 108.69, "PBEsol": 108.4}, "O 1s": {"r²SCAN": 537.97, "HSE06": 537.95, "PBEsol": 537.94}}, "electronic_permittivity_in_the_slab's_middle_in_r²SCAN": 2.2, "change_of_the_vacuum_level_from_the_clean_face's_in_r²SCAN_eV": 0.54}, "lines": [{"line": "B 1s", "atom": "B1", "which_is": "B in BCl3, bonded to 3 Cl, and to O of the surface", "atoms_like_it_with_itself": 1, "bond_lengths_ang": {"Cl": [1.81, 1.83, 1.85], "surface O": [1.57]}, "height_over_the_clean_face's_outermost_heavy_atom_ang": 1.4, "binding_energy_eV": {"r²SCAN": 198.94, "HSE06": 198.87, "PBEsol": 198.93}, "shifts": [{"from": "free BCl3's B bonded to 3 Cl", "eV": {"r²SCAN": -1.04, "HSE06": -1.11, "PBEsol": -1.05}, "initial-state_part_in_r²SCAN_eV": -0.25, "final-state_part_in_r²SCAN_eV": -0.79}], "in_r²SCAN": {"bader_charge_without_and_with_the_hole_e": [2.12, 0.85], "species'_gain_of_bader_electrons_with_the_hole": 0.34, "correction_for_the_hole's_images_already_included_eV": 2.22}}, {"line": "Cl 2p3/2", "atom": "Cl2", "which_is": "Cl in BCl3, bonded to B", "atoms_like_it_with_itself": 1, "bond_lengths_ang": {"B": [1.81]}, "height_over_the_clean_face's_outermost_heavy_atom_ang": 2.3, "binding_energy_eV": {"r²SCAN": 204.79, "HSE06": 204.79, "PBEsol": 204.8}, "shifts": [{"from": "free BCl3's Cl bonded to B", "eV": {"r²SCAN": -2.08, "HSE06": -2.1, "PBEsol": -2.07}, "initial-state_part_in_r²SCAN_eV": -1.38, "final-state_part_in_r²SCAN_eV": -0.7}], "in_r²SCAN": {"bader_charge_without_and_with_the_hole_e": [-0.71, 0.06], "species'_gain_of_bader_electrons_with_the_hole": 0.09, "correction_for_the_hole's_images_already_included_eV": 2.28}}, {"line": "Cl 2p3/2", "atom": "Cl3", "which_is": "Cl in BCl3, bonded to B", "atoms_like_it_with_itself": 2, "bond_lengths_ang": {"B": [1.85]}, "hydrogen_bonds": ["accepted from O, 2.21 Å from the H"], "height_over_the_clean_face's_outermost_heavy_atom_ang": 2.0, "binding_energy_eV": {"r²SCAN": 205.01, "HSE06": 205.02, "PBEsol": 205.03}, "shifts": [{"from": "free BCl3's Cl bonded to B", "eV": {"r²SCAN": -1.86, "HSE06": -1.87, "PBEsol": -1.84}, "initial-state_part_in_r²SCAN_eV": -1.02, "final-state_part_in_r²SCAN_eV": -0.84}], "in_r²SCAN": {"bader_charge_without_and_with_the_hole_e": [-0.7, 0.05], "species'_gain_of_bader_electrons_with_the_hole": 0.1, "correction_for_the_hole's_images_already_included_eV": 2.24}}, {"line": "O 1s", "atom": "O4", "which_is": "surface O bonded to H and Si, and to B of the species", "atoms_like_it_with_itself": 1, "bond_lengths_ang": {"H": [0.99], "Si": [1.71], "species B": [1.57]}, "hydrogen_bonds": ["donated to O, 1.94 Å from the H"], "height_over_the_clean_face's_outermost_heavy_atom_ang": -0.1, "binding_energy_eV": {"r²SCAN": 540.16, "HSE06": 540.17, "PBEsol": 540.06}, "shifts": [{"from": "the substrate's own line", "eV": {"r²SCAN": 2.19, "HSE06": 2.22, "PBEsol": 2.12}, "initial-state_part_in_r²SCAN_eV": 2.12, "final-state_part_in_r²SCAN_eV": 0.07}], "in_r²SCAN": {"bader_charge_without_and_with_the_hole_e": [-1.55, -0.96], "correction_for_the_hole's_images_already_included_eV": 2.09}}], "agreement_of_the_functionals": {"shifts_whose_sign_they_agree_on": 4, "shifts_whose_sign_they_disagree_on": 0, "their_mean_span": "0.06 eV, or 3% of the shifts' mean size"}, "clean_face's_top_atoms'_binding_energies_in_r²SCAN_eV": ["O bonded to H and Si, 0.3 Å deep: 538.52", "O bonded to 2 Si, 1.3 Å deep: 538.13", "O bonded to 2 Si, 1.9 Å deep: 538.04", "O bonded to 2 Si, 2.9 Å deep: 537.98"], "structure": {"about": "In Å, with z along the outward normal. The atoms with lines are numbered, and the rest of the species and the slab's nearest atoms follow.", "cell_ang": [[12.857, 0.0, 0.0], [-2.052, 12.692, 0.0], [0.0, 0.0, 21.0]], "atoms": ["B1 0.00 0.00 0.00", "Cl2 1.54 -0.31 0.89", "Cl3 -1.37 -1.11 0.56", "O4 0.25 -0.39 -1.50", "Cl -0.49 1.77 -0.04", "H 0.33 -1.37 -1.61", "Si 0.47 0.55 -2.90", "H -2.83 -0.66 -1.03", "O 0.65 -0.60 -4.00", "O -0.88 1.36 -3.18", "H -2.95 2.51 -0.94", "O 1.73 1.52 -2.76", "O 0.56 -3.29 -1.84", "O -3.33 -0.29 -1.78", "H 1.40 -3.42 -1.36", "O 2.84 -1.75 -3.19", "Si 1.71 -1.78 -4.34"]}, "run_times": ["the ground state of a slab in VASP, in PBEsol and then r²SCAN and then HSE06, with its answer to a field (116 atoms): 1,056 s on 16 vCPUs (AMD EPYC).", "a core hole of a slab in VASP, in PBEsol and then r²SCAN and then HSE06, 4 runs (116 atoms): 470 to 960 s each on 16 vCPUs (AMD EPYC, Intel Xeon)."]}